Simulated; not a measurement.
{"formula": "MgSn2Se4", "space_group": "C2/m", "property": "band gap under pressure", "method": {"name": "r²SCAN+rVV10, from cells of slightly less and more volume with the shape and atoms relaxed, at 0 K", "program": "dft", "known_error": "In our tests of r²SCAN on nine mostly stiff crystals without moments, the gap's dE/d ln V was on average 1.0 eV from the measured one and its dE/dP 7 meV per GPa, though a soft crystal's error per GPa can be many times that."}, "notes": ["The slopes leave out spin–orbit coupling, which can change them."], "caution": "Some of these results are doubtful; see the notes after them.", "structure": {"cell": {"a": 13.996, "b": 4.118, "c": 6.479, "beta": 110.24}, "sites": [["Mg", "2a", 0, 0, 0], ["Sn", "4i", 0.2874, 0, 0.3071], ["Se", "4i", 0.0764, 0, 0.4546], ["Se", "4i", 0.3686, 0, 0.9937]], "relaxed_in": "r²SCAN+rVV10", "starting_structure": "a calculated one from the Alexandria database"}, "values": {"gap_slope_with_pressure_meV_per_GPa": null, "gap_slope_with_log_volume_eV": null, "least_direct_gap_slope_with_log_volume_eV": null, "hydrostatic_bulk_modulus_GPa": 43.5}, "ground_state": {"method": "r²SCAN+rVV10", "program": "dft", "energy_above_hull_meV_per_atom": 95, "band_gap_eV": 0.48, "band_gap_with_spin_orbit_eV": 0.48, "magnetic_order": "none"}, "notes_on_the_results": {"notes": ["With 2% less and more volume (steps of 0.02 in ln V), and the shape and atoms relaxed, the pressure changes by +0.92 and −0.82 GPa, which is a bulk modulus of 43.5 GPa. Each 1% of volume changes a by 0.35%, b by 0.28% and c by 0.33%, and the angles too.", "The r²SCAN+rVV10 gap changes by −32 meV when squeezed and by +45 meV when stretched. Those make no single slope. The squeezed side alone gives a dE/d ln V of 1.60 eV and the stretched side 2.26, and neither counts as a result.", "The least direct gap changes by −73 meV when squeezed and by +92 meV when stretched. Those make no single slope. The squeezed side alone gives a dE/d ln V of 3.64 eV and the stretched side 4.59, and neither counts as a result.", "The remaining notes are on the crystal's structure and ground state.", "In r²SCAN+rVV10, a gap as narrow as this crystal's is often half the real one, or less."]}, "run_times": {"this_property": ["r²SCAN+rVV10 relaxation in a fixed cell, 7 runs (7 atoms, 243 k-points): from 8 s (1 step) to 18 s (5 steps) on 16 vCPUs (AMD EPYC), summing to 93 s.", "r²SCAN+rVV10 single point with band energies, 3 runs (7 atoms, 135 k-points, bands at 68 k-points): 14 to 18 s each on 4 vCPUs (AMD EPYC), summing to 47 s.", "Together these used 28 vCPU-minutes."]}}